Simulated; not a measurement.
{"formula": "Na2Li2MnO4", "space_group": "C2/m", "property": "magnetic ground state among collinear orders", "method": {"name": "r²SCAN+U (U = 1.7 eV on Mn)", "program": "dft", "known_error": "On oxides and halides with a U in our tests, it told rightly whether a magnet has a net moment or is an antiferromagnet in 158 of 184, missed measured ordered moments by 0.3 μB on average, and gave an order to 10 of 11 that really have none. Its competing phases and elements may have used any of our builds. Put on one zero, their energies agreed within 0.13 meV per atom in nine of ten, but about one magnetic run in fifty ended in another state."}, "notes": ["The moments are spins alone, and a site's is that within a sphere whose radius is about 0.4 of its atom's shortest bond.", "A label such as O2 counts that element's sites, in the structure's order.", "In our tests on oxides, the gap in r²SCAN with a U missed measured ones by 0.5 eV on average, and was about as often too wide as too narrow."], "caution": "Some of these results are doubtful; see the notes after them.", "values": {"magnetic_order": "ferromagnetic", "kind_of_order_is_decided_in_this_method": true, "net_moment_μB_per_formula_unit": 3.0, "magnetisation_T": 0.37, "site_moments_μB": {"Mn": 2.69, "O2": -0.06}, "list_of_orders": [{"order": "parallel spins", "energy_meV_per_magnetic_atom": 0}, {"order": "spins opposed in none of the Mn–Mn pairs at 3.02 Å, half at 5.53 Å and half at 6.10 Å", "energy_meV_per_magnetic_atom": 1.0}, {"order": "spins opposed in none of the Mn–Mn pairs at 3.02 Å, all at 5.53 Å and none at 6.10 Å", "energy_meV_per_magnetic_atom": 1.1}, {"order": "spins opposed in none of the Mn–Mn pairs at 3.02 Å, none at 5.53 Å and all at 6.10 Å", "energy_meV_per_magnetic_atom": 1.1}, {"order": "spins opposed in all of the Mn–Mn pairs at 3.02 Å, half at 5.53 Å and half at 6.10 Å", "energy_meV_per_magnetic_atom": 22}]}, "structure": {"cell": {"a": 10.635, "b": 3.017, "c": 7.529, "beta": 128.72}, "sites": [["Na", "4i", 0.1729, 0, 0.7869], ["Li", "4i", 0.3452, 0, 0.6241], ["Mn", "2a", 0, 0, 0], ["O", "4i", 0.2093, 0, 0.2922], ["O", "4i", 0.4401, 0, 0.1047]], "relaxed_in": "r²SCAN+U (U = 1.7 eV on Mn)", "starting_structure": "a calculated one from the Alexandria database"}, "ground_state": {"method": "r²SCAN+U", "program": "dft", "energy_above_hull_meV_per_atom": 40}, "notes_on_the_results": {"notes": ["By their coarse meshes of k-points, the list's energies can be several meV off.", "This is the lowest state found from nine collinear starts. The list's distances and energies, per Mn, are from rougher runs with fewer k-points, on the structure relaxed from parallel spins. With the full k-points, and relaxed only where that promised a gain, the best other state (spins opposed in none of the pairs at 3.02 Å, all at 5.53 Å and none at 6.10 Å) lies 1.1 meV per Mn higher. The list leaves out further states, from +2.1 up."]}}